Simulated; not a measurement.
{"title": "InCH₃(g) → InCH₃*, on GaAs(001)-c(4×4)α", "sort": "adsorption of a growth species", "process": "epitaxy on GaAs from the vapour, or its doping, pretreatment or contamination", "equation": "InCH₃(g) → InCH₃*", "surface": "GaAs(001)-c(4×4)α: blocks of three Ga–As dimers on a whole layer of As. It is clean. In the equation, * marks a group on the surface.", "molecules": ["monomethylindium"], "series": [{"series": "adsorption of a growth species, as the reaction changes (crystal: GaAs; face: (001)-c(4×4)α; cover: none)", "what_changes": "the reaction", "here": "InCH₃(g) → InCH₃*"}, {"series": "adsorption of a growth species, as the face changes (reaction: InCH₃(g) → InCH₃*; crystal: GaAs; cover: none)", "what_changes": "the face", "here": "(001)-c(4×4)α"}], "method": {"slab": "The slab has 8 atomic layers, and was built at the bulk's r²SCAN+rVV10 lattice constants. Its lowest two layers are held, as is the underside's ending of H on three dangling bonds in four. The top's reconstruction and cover were chosen, and weren't tested against others. For this record DFT relaxed all but the 28 held atoms of the slab's 74 (Ga₂₇As₃₅H₁₂), in a periodic cell of 11.30 by 11.30 Å at 90° (1.28 nm²) that is 27.5 Å high.", "dft": "Plane-wave PAW DFT in our DFT code, with a cutoff of 510 eV (around which the plane waves fade out), a 2×2 mesh of k-points shifted from Γ by 0.5 and 0.5 of a step, Gaussian smearing of 0.02 eV and a dipole correction. Each gas is one molecule in a box, at the same cutoff. Structures were converged on r²SCAN+rVV10's own forces, to 0.03 eV/Å unless a doubt says otherwise, by our optimiser, in which a learned potential only chooses the next point. Each energy is then a single point with a search for lower electronic states, magnetic ones included. The values in HSE06-D3(BJ), rev-vdW-DF2, RPBE and ωB97M-V are such single points on r²SCAN+rVV10's structures, and not those methods' own minima or saddles. RPBE has no dispersion term, so can put a state that dispersion binds, as it does a large adsorbed molecule, far too high.", "search": "Where a state's sites or forms were searched, that was done with the potential PET-MAD (PET-MAD-S 1.6, learned from r²SCAN without spin), with D3(BJ) added. DFT relaxed the lowest few, and its lowest is given, passing over any that were seen to have split or swapped atoms. A lower form may exist."}, "known_errors": ["This sort of step hasn't been checked against measurements. Where 17 of our saddles' energies from the gas were set against experiments, mostly for small molecules on silicon and metals, r²SCAN+rVV10 was off by 0.38 eV on average (70% of their mean size), and too low in 16. On the same structures the error was 0.30 eV (55%) in rev-vdW-DF2, 0.28 eV (51%) in RPBE.", "On our structures, mostly of non-metals, VASP's single points repeated 133 of r²SCAN+rVV10's barriers to 0.008 eV on average (1% of their mean size), and 159 reaction energies to 0.012 eV (1%). A finer k-mesh moved such values by under 0.01 eV on average (under 1%), and by 0.17 eV at most.", "Energies are electronic ones, extrapolated to no smearing, with no zero-point, thermal or entropy terms and no spin–orbit coupling. They hold for this slab and coverage, and the slab's size wasn't varied for this case."], "doubts": ["Some of these results are doubtful; see the notes after them."], "values": [{"quantity": "adsorption energy", "definition": "The energy with the molecule in the lowest place that was found, less that of the surface and the molecule apart, so it's negative where it binds. No path from the gas was calculated.", "eV": {"r²SCAN+rVV10": -2.04, "HSE06-D3(BJ)": -2.29, "rev-vdW-DF2": -1.81, "RPBE": -1.23}, "agreement": "The slab's 3 methods with dispersion agree on the sign, and span 0.48 eV, or 24% of r²SCAN+rVV10's value. RPBE, without dispersion, has the same sign as r²SCAN+rVV10."}], "states": {"about": "All of these are r²SCAN+rVV10's, unless a key names another method. An atom's number is its place in the cell, and a bonded neighbour is any atom within about 1.3 times the sum of the covalent radii, which at a saddle can be a mere contact. Bader's charges are left out where their basins were doubtful, and on a slab with covalent bonds between like atoms, where their signs can mislead. Löwdin's are on another scale, and are too positive by the electrons that their orbitals miss, as their mean shows. A slab's gap and edges are those of the whole thin slab at its k-points, surface states and underside included, so they aren't the material's own. Those points omit Γ, so they can overstate even the slab's gap, and serve only to compare states. Where a molecule has no bound empty level, its LUMO is a state of its box. The dipole is the whole cell's, and is positive where its positive end is on top.", "each": [{"state": "the surface", "formula": "Ga₂₇As₃₅H₁₂", "forms_relaxed_by_dft": 1, "loewdin_charges_e": {"mean of all atoms": 0.03}, "gap_eV": {"r²SCAN+rVV10": 1.16, "HSE06-D3(BJ)": 1.6}, "band_edges_from_the_vacuum_eV": {"r²SCAN+rVV10": {"highest_filled": -4.94, "lowest_empty": -3.79}, "HSE06-D3(BJ)": {"highest_filled": -5.14, "lowest_empty": -3.54}}, "dipole_e_Å": -0.17}, {"state": "InCH₃ in the gas", "formula": "InCH₃", "bonded_neighbours_Å": {"In1": "C2 2.23", "C2": "H4 1.09, H5 1.09, H3 1.09, In1 2.23"}, "loewdin_charges_e": {"In1": 0.42, "C2": -0.84, "mean of all atoms": 0.03}, "homo_lumo_gap_eV": {"r²SCAN+rVV10": 2.76, "HSE06-D3(BJ)": 3.22}}, {"state": "InCH₃ on the surface", "formula": "Ga₂₇InAs₃₅CH₁₅", "forms_relaxed_by_dft": 8, "bonded_neighbours_Å": {"In75": "C76 2.16, As13 2.69, As8 2.69, As6 2.81", "C76": "H78 1.09, H79 1.09, H77 1.09, In75 2.16"}, "loewdin_charges_e": {"In75": 0.5, "C76": -0.76, "mean of all atoms": 0.03}, "gap_eV": {"r²SCAN+rVV10": 1.21, "HSE06-D3(BJ)": 1.65}, "band_edges_from_the_vacuum_eV": {"r²SCAN+rVV10": {"highest_filled": -4.85, "lowest_empty": -3.64}, "HSE06-D3(BJ)": {"highest_filled": -5.04, "lowest_empty": -3.39}}, "dipole_e_Å": -0.07, "positions_Å": "As6 8.73 8.73 16.80; As8 9.99 12.78 15.50; As13 12.78 9.99 15.50; In75 10.71 10.71 17.05; C76 11.14 11.14 19.13; H77 11.35 10.21 19.66; H78 12.00 11.80 19.18; H79 10.28 11.63 19.58"}]}, "notes_on_the_results": {"doubts": ["With the molecule on it, the slab's own Ga4–As6 parted, so the adsorption energy includes that opening."]}, "run_times": ["relaxations with the learned potential PET-MAD and D3(BJ) (79 atoms): 261 s on 8 vCPUs (AMD EPYC).", "r²SCAN+rVV10 relaxation in our DFT code, with the learned potential PET-MAD choosing the steps, 9 runs (74 to 79 atoms): 157 to 890 s each on 16 vCPUs (AMD EPYC, AMD EPYC 9755, Intel Xeon).", "r²SCAN+rVV10 single point in our DFT code, with a search for lower electronic states, 9 runs (74 to 79 atoms): 143 to 360 s each on 16 vCPUs (AMD EPYC, Intel Xeon).", "rev-vdW-DF2 single point in our DFT code, with a search for lower electronic states, 2 runs (74 to 79 atoms): 154 to 413 s each on 16 vCPUs (AMD EPYC, Intel Xeon).", "RPBE single point in our DFT code, with a search for lower electronic states, 2 runs (74 to 79 atoms): 164 to 277 s each on 16 vCPUs (AMD EPYC, Intel Xeon).", "HSE06-D3(BJ) single point in our DFT code, with a search for lower electronic states (74 atoms): 888 s on 16 vCPUs (Intel Xeon).", "r²SCAN+rVV10 relaxation of a molecule in our DFT code, with the learned potential PET-MAD choosing the steps (5 atoms): 15 s on 8 vCPUs (AMD EPYC).", "r²SCAN+rVV10 single point of a molecule in our DFT code, with a search for lower electronic states (5 atoms): 22 s on 8 vCPUs (AMD EPYC).", "rev-vdW-DF2 single point of a molecule in our DFT code, with a search for lower electronic states (5 atoms): 11 s on 8 vCPUs (AMD EPYC).", "RPBE single point of a molecule in our DFT code, with a search for lower electronic states (5 atoms): 6 s on 8 vCPUs (AMD EPYC).", "HSE06-D3(BJ) single point of a molecule in our DFT code, with a search for lower electronic states (5 atoms): 13 s on 8 vCPUs (AMD EPYC).", "ωB97M-V single point of a molecule in our DFT code, with a search for lower electronic states (5 atoms): 35 s on 8 vCPUs (AMD EPYC).", "HSE06-D3(BJ) single point in our DFT code, with a search for lower electronic states (79 atoms): 26 s on one H100.", "ωB97M-V single point in our DFT code, with a search for lower electronic states (79 atoms): 61 s on one H100."]}